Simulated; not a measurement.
{"formula": "Mo3Mn3N", "space_group": "Fd-3m", "property": "plasma frequency and Fermi velocity", "method": {"name": "r²SCAN", "program": "The DFT code and BoltzTraP2 26.3.1", "known_error": "In our tests on 28 metals, its plasma frequencies missed the measured ones by 13% in the median and were mostly too high, most of all in the magnets Fe and FeSn, at 1.7 and 2.6 times the measured."}, "notes": ["BoltzTraP2 interpolated the bands from 364 irreducible k-points. The sums over the Fermi surface are at 300 K, without spin–orbit coupling. The plasma frequency is Drude's, unscreened. All electrons are taken to have one mean free path λ, which isn't calculated. Correlations that make electrons heavier are left out.", "These are the figures of the magnetic order that is given, and can change much with that order.", "The remaining notes are on the crystal's structure and ground state.", "r²SCAN can give a metal moments that are too large, or that the real one lacks, and can choose the wrong order.", "r²SCAN's large moments on Mn made several metals' volumes over 5% too large in our tests."], "values": {"plasma_frequency_eV": 1.9, "rms_fermi_velocity_1e5_m_per_s": 2.22, "resistivity_times_mean_free_path_1e-16_ohm_m2": 32.1, "spin_polarisation_of_current_percent": 33}, "structure": {"origin_choice": 2, "cell": {"a": 11.274}, "sites": [["Mo", "48f", 0.4358, 0.125, 0.125], ["Mn", "16c", 0, 0, 0], ["Mn", "32e", 0.209, 0.209, 0.209], ["N", "16d", 0.5, 0.5, 0.5]], "relaxed_in": "r²SCAN", "starting_structure": "a calculated one from the Alexandria database"}, "ground_state": {"method": "r²SCAN", "program": "dft", "energy_above_hull_meV_per_atom": 34, "magnetic_order": "ferrimagnetic"}, "notes_on_the_results": {"notes": ["The mean plasma frequency is 1.55 eV for the majority spin and 1.10 eV for the minority spin, which add in squares. In these sums the two spins have 0.22 and 0.14 states per eV and atom, with root-mean-square velocities of 2.31 and 2.06 × 10⁵ m/s. With one relaxation time, the current's spin polarisation is 33%, in favour of the majority spin."]}, "run_times": {"this_property": ["r²SCAN single point with band energies, 14 runs (28 atoms, 7×7×7 k-mesh, spin-polarised): from 34 s (bands at 72 k-points) to 4.0 min (bands at 165 k-points) on 16 vCPUs, summing to 31 min.", "BoltzTraP2, band interpolation and Boltzmann transport, 5 runs (28 atoms): from 6 s (27 bands, 16 irreducible k-points) to 12 s (28 bands, 364 irreducible k-points) on 4 vCPUs (AMD EPYC), summing to 46 s.", "Together these used 8.4 vCPU-hours."]}}